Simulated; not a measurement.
{"formula": "FeC6H2O4N2·2H2O", "space_group": "P-1", "property": "surface energy and band edges", "of": {"face": "(1 1 0)", "termination": "2 H, with O at 0.46 Å and FeC6H2O4N2 at 2.57 Å beneath it as cut"}, "method": {"name": "r²SCAN+rVV10 on a slab, with HSE06 for the band edges that are marked so", "program": "dft", "known_error": "Magnets with a gap are untested, and on ten faces of other crystals ionisation energies were on average 0.8 eV too low in r²SCAN and 0.4 eV off in HSE06, and up to 1.7 and 1.1 too low."}, "notes": ["The slab was started in the crystal's magnetic order, and no other was tried at the face.", "Layers, chains or molecules can stay where the learned potential left them, with forces under the limit, so the outer atoms' moves are unsure.", "The moments are sizes, for each element's outermost atoms, however deep those lie. Each is within a sphere whose radius is about 0.4 of its atom's shortest bond, so a change in that bond at the face changes the value by that alone.", "The cut isn't flat, but goes round some atoms.", "The cut breaks only hydrogen bonds, 6.1 H···O (1.65 to 1.77 Å) per nm², for the two new faces together.", "The slab's atoms weren't shaken in DFT, so any distortion that orders the orbitals at the face may have been missed. In our tests with a U on six faces whose ions have a choice of orbitals, shaking lowered two surface energies, by 12 and 23%.", "The slab is bare and stoichiometric. A learned potential (PET-OMat) chose its cut and starting positions, from which r²SCAN+rVV10 relaxed it, with its middle held. A reconstruction may have been missed.", "The remaining notes are on the crystal's structure and ground state.", "Without a U, the gap in r²SCAN+rVV10 of a compound with moments on an open d shell can be several times too narrow.", "r²SCAN+rVV10 can choose the wrong magnetic order, or give one to a crystal that really has none."], "caution": "Some of these results are doubtful; see the notes after them.", "values": {"surface_energy_J_per_m2": 0.34, "ionisation_energy_eV": 3.75, "electron_affinity_eV": 3.46, "ionisation_energy_hse06_eV": 4.47, "electron_affinity_hse06_eV": 3.25, "gap_at_face_eV": 0.29, "tensile_surface_stress_averaged_over_directions_N_per_m": 0.2, "outer_atoms_move_out_from_slab_middle_A": {"H": {"least": -0.41, "greatest": 0.17}}, "moment_within_spheres_of_topmost_atoms_μB": {"Fe": 3.56}, "their_moment_within_spheres_in_the_crystal_μB": {"Fe": 3.64}}, "structure": {"cell": {"a": 4.98, "b": 6.353, "c": 6.96, "alpha": 99.25, "beta": 103.41, "gamma": 111.9}, "sites": [["Fe", "1a", 0, 0, 0], ["C", "2i", 0.0964, 0.875, 0.3841], ["C", "2i", 0.1072, 0.8574, 0.5809], ["C", "2i", 0.2172, 0.7448, 0.2549], ["O", "2i", 0.1936, 0.7762, 0.0751], ["O", "2i", 0.3356, 0.6231, 0.328], ["O", "2i", 0.4326, 0.2899, 0.125], ["N", "2i", 0.0126, 0.9833, 0.6994], ["H", "2i", 0.2004, 0.7451, 0.6443], ["H", "2i", 0.4207, 0.6856, 0.9508], ["H", "2i", 0.4298, 0.4375, 0.1955]], "relaxed_in": "r²SCAN+rVV10", "starting_structure": "a measured one from the Crystallography Open Database", "slab": {"atoms": 252, "thickness_A": 17.5, "surface_cell": {"a": 9.42, "b": 13.92, "gamma": 89.2}}}, "ground_state": {"method": "r²SCAN+rVV10", "program": "dft", "energy_above_hull_meV_per_atom": 147, "magnetic_order": "antiferromagnetic"}, "notes_on_the_results": {"notes": ["Relaxing moves H atoms by up to 1.4 Å, so the values are of a face that has rearranged, and may no longer end as it was cut.", "Another cut of this face gives 0.34 J/m².", "The remaining notes are on the crystal's structure and ground state.", "Its volume ends 8% smaller than in the measured structure from which it began. The calculation leaves out thermal and zero-point expansion."]}, "run_times": {"this_property": ["The learned potential PET-OMat, first guess at the structure, which DFT may not use (42 atoms): 20 s on 4 vCPUs (Intel Xeon).", "The learned potential PET-OMat, screening and relaxations of candidate slabs, 5 runs: from 9 s (at most 96 atoms) to 16 min (at most 200 atoms, 10 faces) on 16 vCPUs, summing to 34 min.", "r²SCAN+rVV10 relaxation in a fixed cell, 8 runs (spin-polarised, cell with vacuum): from 52 s (84 atoms, 9 k-points, 7 steps) to 7.4 min (168 atoms, 6 k-points, 20 steps) on 16 vCPUs (AMD EPYC), summing to 24 min.", "r²SCAN+rVV10 single point, 15 runs (spin-polarised): from 18 s (42 atoms, 108 k-points) to 5.1 min (252 atoms, 9 k-points, cell with vacuum) on 16 vCPUs, summing to 26 min.", "r²SCAN+rVV10 single point with band energies, 6 runs (spin-polarised): from 10 s (42 atoms, 30 k-points, bands at 1 k-point) to 6.7 min (252 atoms, 9 k-points, bands at 14 k-points, cell with vacuum) on 16 vCPUs, summing to 19 min.", "HSE06 single point with band energies (42 atoms, 30 k-points, bands at 1 k-point, spin-polarised): 93 s on 16 vCPUs (Intel Xeon).", "HSE06 single point, 4 runs (spin-polarised, cell with vacuum): from 3.8 min (126 atoms, 4 k-points) to 17 min (168 atoms, 4 k-points) on 16 vCPUs, summing to 43 min.", "Together these used 39 vCPU-hours.", "These runs were for 4 cuts of its faces together."]}}